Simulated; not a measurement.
{"formula": "LaAgO3", "space_group": "R-3c", "property": "optical response and colour of a metal", "method": {"name": "r²SCAN", "program": "dft", "known_error": "In our tests on 21 metals, its reflectance near 633 nm missed the measured one by 4 percentage points in the median, but by 19 to 28 in copper, TiN and AuAl₂, and in an earlier test by 38 in VN."}, "notes": ["The spectrum is that of independent particles, without local fields or spin–orbit coupling. The free electrons' damping isn't calculated, but taken as 0.1 eV. The transitions between bands are smeared by 0.1 eV, and their lifetimes, which would smooth peaks and dips, are left out.", "A reflectance is a flat surface's at normal incidence, and the colour is that of its mirror reflection in daylight. They and ε are means over polarisations. The film is free-standing and has that mean ε, and the sunlight is AM1.5G. The sphere is far smaller than the wavelength, and a value for a range is a mean over photon energy. The dip is the lowest clear local minimum from 390 to 750 nm, and its place is only rough.", "r²SCAN puts the filled d bands of Ag too high, so any transitions from them begin too low, in a true metal by some tenths of an eV. These are the figures of the magnetic order that is given, and can change much with that order. The plasma energy and colour can be far off if the moments are false. r²SCAN misplaces the f levels of La, so the transitions from or to them are unreliable.", "The lowest plasmon is taken as the first energy at which ε₁ rises through zero with an ε₂ under 2, or under 5 if that zero is sharp. The strongest peak of energy loss can lie far higher. Over 8 eV ε₁ often grazes zero, so the plasmon can be many eV wide, and another zero could have counted. Its energy hasn't been tested against measurement.", "The remaining notes are on the crystal's structure and ground state.", "Without a U, r²SCAN can turn an insulating oxide or halide with moments into a metal.", "r²SCAN can give a metal moments that are too large, or that the real one lacks, and can choose the wrong order."], "caution": "The crystal's structure or ground state is in some doubt; see the notes after the results.", "structure": {"cell": {"a": 5.878, "c": 13.51}, "sites": [["Ag", "6b", 0, 0, 0], ["La", "6a", 0, 0, 0.25], ["O", "18e", 0.4049, 0, 0.25]], "relaxed_in": "r²SCAN", "starting_structure": "a calculated one from the Materials Project"}, "values": {"unscreened_plasma_energy_of_free_electrons_eV": 2.2, "least_unscreened_plasma_energy_over_polarisations_eV": 1.93, "polarisation_of_plasmon_and_onset": "across c", "lowest_plasmon_eV": 10.53, "interband_onset_eV": null, "reflectance_percent": {"450 nm": 27, "550 nm": 26, "633 nm": 33, "650 nm": 39}, "permittivity_at_633_nm": {"ε1": -0.9, "ε2": 3.5}, "dip_in_reflectance": {"wavelength_nm": 580, "reflectance_percent": 22}, "interband_ε2": {"0.5 eV": 23, "0.75 eV": 9.8, "1 eV": 11, "1.25 eV": 11, "1.5 eV": 8.7, "2 eV": 3.4, "3 eV": 3.8, "5 eV": 1.0}, "plasmonic_quality_−ε1/ε2_at_633_nm": 0.25, "colour_CIELAB": {"L*": 58, "a*": 3, "b*": 0, "C*": 3}, "sunlight_absorbed_by_an_opaque_piece_percent": 54, "daylight_through_a_10_nm_film_percent": 64, "width_of_hyperbolic_range_eV": 0.0, "absorption_of_a_small_sphere_in_water_um2_per_um3": {"400 to 700 nm": 33, "700 to 1350 nm": 16}, "mean_interband_ε2_from_800_to_2500_nm": 11}, "ground_state": {"method": "r²SCAN", "program": "dft", "energy_above_hull_meV_per_atom": 121, "magnetic_order": "antiferromagnetic", "kind_of_order_is_decided_in_this_method": false}, "notes_on_the_results": {"notes": ["The free electrons' plasma energy is 2.20 eV (2.3 across c and 1.9 along c). The plasmon is given for light polarised across c, where the crystal conducts best. That polarisation's ε₁ first rises through zero at 2.03 eV, but with an ε₂ of 3.9 that is too damped to count as a plasmon. With such a loss a zero counts only if its width is under a fifth of its energy, and this one's width is 0.63 eV. The lowest zero that is sharp, or has little loss, is the plasmon at 10.53 eV.", "Up to 8 eV, the mean ε₂ of the transitions between bands has local peaks of 4.9 at 2.6 eV and 3.4 at 5.9 eV. For light polarised across c, the ε₂ of the transitions between bands is already over 1 at 0.3 eV, the lowest energy that is looked at, so no onset is given. A clear window, in which it stays under 1 just above the plasmon, is looked for only where the plasmon lies under 5 eV.", "At 633 nm, depending on the polarisation, it reflects 34% across c and 31% along c, a contrast of 2 points by the unrounded values.", "Between 0.5 and 5 eV, a small sphere of it in water absorbs with its most prominent peak at 1.84 eV, where its cross-section for each volume is 46 μm² per μm³ and ε is −2.4 + 3.0i for the polarisation that absorbs most. The sphere's plasmon needs ε₁ near −3.5 and a small ε₂.", "From 2.32 eV to 2.39 eV, ε₁ is negative for one polarisation and positive for another, and that is the widest of several such stretches. But to count as hyperbolic it has to be larger in size than ε₂ in both, and no such range is 0.05 eV wide. Within that stretch it comes nearest at 2.36 eV, where ε is 1.4 + 5.3i across c and −0.09 + 3.7i along c.", "The remaining notes are on the crystal's structure and ground state.", "The crystal's relaxation began in space group R3c with 10 atoms in the primitive cell, and ended within 0.03 Å of the higher symmetry of space group R-3c.", "The crystal lies 121 meV per atom above another structure of this formula, one built by analogy with a form of LaAuO₃, in space group Pbcm.", "The magnetic order is undecided, since the lowest states are too close to rank with confidence."]}, "run_times": {"this_property": ["r²SCAN single point with independent-particle optics (10 atoms, 9×9×9 k-mesh, 116 bands, k·p interpolation between the k-points, spin-polarised): 86 s on 16 vCPUs (AMD EPYC)."]}}